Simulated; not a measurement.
{"formula": "La6AlTe5", "space_group": "C2/m", "property": "electric field gradients and quadrupole couplings", "method": {"name": "r²SCAN+rVV10", "program": "dft", "known_error": "In our tests on 74 crystals, 83 quadrupole couplings of various elements lay typically 10% from the measured ones, and within 25% four times in five, though small ones can be far off."}, "notes": ["The gradients are for atoms at rest. Vzz is the tensor's principal value of largest size. A coupling is the size of eQVzz/h, for the isotope's tabulated quadrupole moment Q (Stone, IAEA, INDC(NDS)-0833, 2021). A site's number counts its element's sites in the structure's order.", "Spin–orbit coupling is left out, which can move the gradients at and beside Te. In our tests it moved some heavy elements' by next to nothing, and Bi's in Bi₂Se₃ by over half."], "caution": "Some of these results are doubtful; see the notes after them.", "structure": {"cell": {"a": 7.927, "b": 13.722, "c": 7.922, "beta": 109.47}, "sites": [["La", "4i", 0.2388, 0, 0.7561], ["La", "8j", 0.2405, 0.1605, 0.2413], ["Al", "2a", 0, 0, 0], ["Te", "2d", 0, 0.5, 0.5], ["Te", "4g", 0, 0.3342, 0], ["Te", "4h", 0, 0.1716, 0.5]], "relaxed_in": "r²SCAN+rVV10", "starting_structure": "a calculated one from the Alexandria database"}, "values": {"sites": {"La1": {"Vzz_1e21_V_per_m2": -4.22, "asymmetry": 0.05, "isotope": "139La", "quadrupole_coupling_size_MHz": 21.0, "highest_NQR_line_MHz": 4.5}, "La2": {"Vzz_1e21_V_per_m2": -4.28, "asymmetry": 0.06, "isotope": "139La", "quadrupole_coupling_size_MHz": 21.3, "highest_NQR_line_MHz": 4.57}, "Al": {"Vzz_1e21_V_per_m2": 0.14, "asymmetry": 0.58, "Vzz_axis": "along b", "isotope": "27Al", "quadrupole_coupling_size_MHz": 0.502, "highest_NQR_line_MHz": 0.142}, "Te1": {"Vzz_1e21_V_per_m2": 6.46, "asymmetry": 0.34}, "Te2": {"Vzz_1e21_V_per_m2": 1.23, "asymmetry": 0.12}, "Te3": {"Vzz_1e21_V_per_m2": -3.56, "asymmetry": 0.01}}}, "ground_state": {"method": "r²SCAN+rVV10", "program": "dft", "energy_above_hull_meV_per_atom": 6, "magnetic_order": "none"}, "notes_on_the_results": {"notes": ["At Al, a coarser mesh of k-points changes the gradient by 12%.", "By Löwdin's projections, Al's p orbital along the axis of Vzz holds 0.86 electrons, and the two across it 0.87 each on average. These counts move charge from anions to cations, so they compare only between sites with like neighbours, and to about 0.03 electron. In our tests an imbalance of under 0.2 electron followed the gradient poorly.", "At La1, La2, Te1, Te2 and Te3, a coarser mesh of k-points may change the gradient by up to a quarter, or by 0.04 × 10²¹ V/m² where it is small."]}, "run_times": {"this_property": ["r²SCAN+rVV10 single point with electric field gradients, 2 runs (12 atoms): 20 s (240 k-points) and 40 s (8×8×8 k-mesh) on 16 vCPUs (AMD EPYC).", "r²SCAN+rVV10 single point (12 atoms, 240 k-points): 34 s on 16 vCPUs (AMD EPYC).", "Together these used 25 vCPU-minutes."]}}